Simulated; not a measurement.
{"formula": "CdSnP2", "space_group": "I-42d", "property": "relaxed structure and ground state", "method": {"name": "HSEsol", "program": "dft", "in_general": "The crystal is relaxed with density functional theory in a plane-wave PAW code, using HSEsol, a hybrid of PBEsol with a quarter of exact exchange at short range, with spin. DFT starts from a learned potential's guess (PET-MAD or PET-OMat) where that lies near the starting structure, and from the starting structure too where the guess goes far. A few collinear magnetic orders are tried wherever a moment survives, and the relaxation keeps the starting symmetry unless such an order lowers it. All this is at 0 K, for perfectly ordered crystals, without zero-point energy, spin–orbit coupling, a Hubbard U or long-range dispersion forces. Here r²SCAN relaxes each crystal first and searches its magnetic orders. HSEsol then relaxes it again on a coarser k-mesh, and its energy is corrected to the usual mesh by the change that r²SCAN shows between the two. In HSE06, where we tested it, that leaves an error of about 2 meV per atom in an insulator, and up to 20 in a metal. Where both functionals give a crystal no moments and a gap of over 0.15 eV, and r²SCAN shows that the coarser mesh displaces its structure, that is corrected in the same way.", "caveats": ["HSEsol keeps HSE06's screening length, which HSE06's authors chose partly by its agreement with 13 solids' measured band gaps, and this crystal may have been among them."]}, "structure": {"cell": {"a": 5.874, "c": 11.49}, "sites": [["Cd", "4a", 0, 0, 0], ["Sn", "4b", 0, 0, 0.5], ["P", "8d", 0.2573, 0.25, 0.125]], "relaxed_in": "HSEsol", "starting_structure": "a calculated one from the Materials Project", "before_relaxation": {"space_group": "I-42d", "cell": {"a": 5.931, "c": 11.618}, "sites": [["Cd", "4a", 0, 0, 0], ["Sn", "4b", 0, 0, 0.5], ["P", "8d", 0.2582, 0.25, 0.125]]}}, "values": {"volume_Å3_per_atom": 24.78, "density_g_per_cm3": 4.91, "formation_energy_eV_per_atom": -0.146, "band_gap_eV": 1.2, "least_direct_gap_eV": 1.2, "magnetic_order": "none"}, "notes_on_the_results": {"notes": ["Relaxed CdSnP₂: space group I-42d, 8 atoms in the primitive cell, 24.78 Å³ per atom, 4.91 g/cm³", "Neighbours: Cd has 4 P at 2.55 Å [CdP₄ tetrahedron]. Sn has 4 P at 2.50 Å [SnP₄ tetrahedron]. P has 2 Sn at 2.50 Å and 2 Cd at 2.55 Å.", "Formation energy: −0.146 eV per atom, from hcp Cd (space group P6_3/mmc), grey Sn (space group Fd-3m) and black P (space group Cmce; measured enthalpies usually start from red P or else from white P, which lies higher).", "Magnetism: no moments.", "r²SCAN had relaxed the crystal to 25.52 Å³ per atom.", "Band gap (HSEsol): 1.20 eV, direct, at Γ. On this structure r²SCAN's gap is 0.94 eV, and direct."]}, "run_times": {"this_calculation": ["r²SCAN single point, 5 runs (8 atoms): from 4 s (75 k-points) to 19 s (75 k-points, spin-polarised) on 4 vCPUs (AMD EPYC), summing to 49 s.", "r²SCAN relaxation (8 atoms, 5×5×5 k-mesh, 4 steps): 35 s on 4 vCPUs (Intel Xeon).", "HSEsol relaxation (8 atoms, 75 k-points, 4 steps): 90 s on 16 vCPUs (AMD EPYC).", "r²SCAN single point with band energies, 2 runs (8 atoms, 147 k-points): 8 s (bands at 3 k-points) and 19 s (bands at 70 k-points) on 4 vCPUs (AMD EPYC).", "HSEsol single point with band energies (8 atoms, 75 k-points, bands at 1 k-point): 24 s on 16 vCPUs (AMD EPYC).", "Together these used 38 vCPU-minutes."]}}